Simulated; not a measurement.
{"formula": "C6H5N5", "space_group": "Cc", "property": "spin–orbit splittings at the band edges", "method": {"name": "r²SCAN with spin–orbit coupling", "program": "dft", "known_error": "In our tests on 11 semiconductors with no atom heavier than tellurium, r²SCAN's split-off energies were typically 5% under the measured ones (in Carrier and Wei, arXiv:cond-mat/0403409), while its gaps are usually too narrow, and its spin splittings have had only one test against measurement (Sakano et al., arXiv:1205.3005)."}, "notes": ["The bands, and so the gap, were made self-consistent with spin–orbit coupling, with no atom moved.", "Coordinates of k are in the reciprocal axes of the conventional cell.", "The remaining notes are on the crystal's structure and ground state.", "In a crystal of molecules, the gap in r²SCAN+rVV10 was typically 35 to 45% narrower than by G₀W₀ in our tests."], "caution": "The crystal's structure or ground state is in some doubt; see the notes after the results.", "structure": {"cell": {"a": 6.828, "b": 7.422, "c": 11.841, "beta": 94.32}, "sites": [["C", "4a", 0, 0.0039, 0], ["C", "4a", 0.0497, 0.3672, 0.035], ["C", "4a", 0.106, 0.0633, 0.0988], ["C", "4a", 0.1316, 0.249, 0.1148], ["C", "4a", 0.1852, 0.0692, 0.6796], ["C", "4a", 0.4223, 0.3722, 0.423], ["H", "4a", 0.0627, 0.5122, 0.0447], ["H", "4a", 0.2128, 0.3025, 0.1891], ["H", "4a", 0.3398, 0.4133, 0.3456], ["H", "4a", 0.3897, 0.1068, 0.3776], ["H", "4a", 0.4782, 0.3622, 0.9822], ["N", "4a", 0.1575, 0.2472, 0.6655], ["N", "4a", 0.2553, 0.3232, 0.754], ["N", "4a", 0.297, 0.036, 0.7754], ["N", "4a", 0.3396, 0.1968, 0.8202], ["N", "4a", 0.4478, 0.1953, 0.4417]], "relaxed_in": "r²SCAN+rVV10", "starting_structure": "a measured one from the Crystallography Open Database"}, "values": {"r²SCAN_gap_without_the_coupling_eV": 3.39, "r²SCAN_gap_with_the_coupling_eV": 3.39, "valence_top_at": "near k = (0.44, 0, 0.08)", "conduction_bottom_at": "zone-boundary point k = (0, 1, 0)", "valence_spin_splitting_meV": 0, "conduction_spin_splitting_meV": 0, "conduction_spin_splitting_coefficient_α_eV_Å": "under 0.05"}, "ground_state": {"method": "r²SCAN+rVV10", "program": "dft", "energy_above_hull_meV_per_atom": 271, "magnetic_order": "none"}, "notes_on_the_results": {"notes": ["Without the coupling, neither edge is a threefold level that lies clear of the other bands, so no split-off energy is given.", "Spins at the valence edge: the band's two branches lie within 1 meV of each other. The edge is a valley away from the k-points at which time reversal makes them meet, so it has no linear coefficient.", "Spins at the conduction edge: the band's two branches lie within 1 meV of each other. Near the zone-boundary point k = (0, 1, 0) they have no splitting that is linear in k, or one with a coefficient under 0.05 eV Å.", "The remaining notes are on the crystal's structure and ground state.", "Another structure of this formula, a measured one (COD 2233071) in space group P-1, made of separate C₆H₅N₅ molecules whose atoms are bonded differently, lies 10 meV per atom below the crystal."]}, "run_times": {"this_property": ["r²SCAN single point (32 atoms, 30 k-points): 14 s on 4 vCPUs (Intel Xeon).", "r²SCAN single point (32 atoms, 144 k-points): 9 s on 16 vCPUs (AMD EPYC).", "r²SCAN single point with band energies, 2 runs (32 atoms, 30 k-points): 12 s (bands at 54 k-points) and 28 s (bands at 78 k-points) on 16 vCPUs.", "r²SCAN single point with band energies (32 atoms, 30 k-points, bands at 10 k-points): 15 s on 4 vCPUs (Intel Xeon).", "r²SCAN+SOC single point with band energies (32 atoms, 30 k-points, with a search for the band edges over many further k-points): 32 s on 16 vCPUs (AMD EPYC).", "Together these used 24 vCPU-minutes."]}}